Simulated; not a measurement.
{"formula": "CsU(AsO4)2", "space_group": "P-3m1", "property": "magnetic ordering temperature, exchange couplings and magnons", "method": {"name": "r²SCAN+U (U = 1 eV on uranium) fit to collinear orders' energies, with a classical Monte Carlo", "program": "The DFT code and UppASD 6.0.2", "known_error": "Our tests had too few crystals with such spins to give its error."}, "notes": ["These values belong to the calculated collinear order, which may well not be the real one, and another order would have others.", "The couplings are from the energies of collinear orders, with the relaxed crystal held. 6 runs were made, in cells of up to 24 atoms. The k-meshes have 24 to 36 points.", "The Curie–Weiss temperature is much rougher than an ordering temperature, and can have the wrong sign where couplings compete.", "With the same couplings, quantum spins S would have mean-field and Curie–Weiss temperatures (S + 1)/S times as large as these classical ones.", "With a U the couplings and magnons may still be too strong. Classical spins order too low, which can hide that in the temperature.", "The remaining notes are on the crystal's structure and ground state.", "The ground state's moments on uranium are the spins alone, without the orbital moments that spin–orbit coupling brings. The real moments on uranium, and their order, may be quite different, or they may vanish.", "In our tests on UO₂, CeO₂ and CeF₃, the gap in r²SCAN+U was about 1 to 3 eV too narrow (against the measured gaps in Chen and Kaltsoyannis, J. Phys. Chem. C 126, 11426, 2022; Lukens et al., Chemical Science, 2023; and Itoh et al., Journal of Luminescence, 2009).", "With spin–orbit coupling a gap in r²SCAN+U is usually too narrow, so it needn't be nearer the real one than the gap without.", "r²SCAN+U can choose the wrong magnetic order, or give one to a crystal that really has none."], "caution": "Some of these results are doubtful; see the notes after them.", "values": {"neel_temperature_K": null}, "structure": {"cell": {"a": 5.682, "c": 8.784}, "sites": [["Cs", "1a", 0, 0, 0], ["U", "1b", 0, 0, 0.5], ["As", "2d", "1/3", "2/3", 0.2779], ["O", "2d", "1/3", "2/3", 0.0928], ["O", "6i", 0.1742, 0.8258, 0.3555]], "relaxed_in": "r²SCAN+U (U = 1 eV on uranium)", "starting_structure": "a calculated one from the Alexandria database"}, "ground_state": {"method": "r²SCAN+U", "program": "dft", "energy_above_hull_meV_per_atom": 20, "magnetic_order": "antiferromagnetic", "kind_of_order_is_decided_in_this_method": false}, "notes_on_the_results": {"notes": ["Because of the f moments of U, none of the figures below is given as a value.", "They are fitted to E = −Σ J e·e over pairs of unit vectors, so a positive J favours parallel spins. There are 2 couplings, out to 8.8 Å, which take in those of longer bonds. The fit misses the energies by 0.00 meV per spin, where those energies span 0.31 meV per spin. The spins are U 1.0 μB, by the orders' net moments. Spin–orbit coupling is left out, and the functional describes the f moments of U badly, so what follows may be far from the truth.", "The chief couplings in meV, each with the first atom's number of such neighbours and how their spins lie: U–U −0.08 (6 at 5.68 Å, 67% opposed), 0.00 (2 at 8.78 Å, opposed).", "All of one atom's couplings add up to: U +0.16 meV. In such a sum each counts as positive where it favours this order. In the model, parallel spins lie 0.31 meV per spin above this order, with the structure held.", "Cooled in UppASD, the model ends in a spiral or canted state, 0.04 meV per spin below this order. That gain is 33.1% of the cooled state's energy. In that state the U–U pairs at 5.68 Å that are parallel in this order have a mean cosine of −0.50, and the U–U pairs at 5.68 Å that are opposed in this order have a mean cosine of −0.50.", "In a classical Monte Carlo (UppASD) the cooled state orders at 0.31 K, against 0.91 K in mean field. That state isn't the collinear order that was calculated. In one direction its order has next to no stiffness, since its layers or chains are hardly coupled or since couplings cancel, and a lone layer or chain of such spins never quite orders. So the Monte Carlo's figure is only an estimate: the temperature at which the order spreads across the finite sample that was simulated, or across one of its layers. Whether and where the real crystal orders would depend on its anisotropy and on quantum fluctuations, which are left out. The Curie–Weiss temperature is −1.8 K for these classical spins.", "The remaining notes are on the crystal's structure and ground state.", "The magnetic order is undecided, since the lowest states are too close to rank with confidence.", "The gap depends on the order: in r²SCAN+U and on the same k-points, another state, with a net moment of 1.0 μB per formula unit, has a gap that is 0.09 eV narrower."]}, "run_times": {"this_property": ["r²SCAN+U single point, 4 runs (24 atoms, 24 k-points, spin-polarised): 23 to 25 s each on 16 vCPUs (Intel Xeon), summing to 95 s.", "r²SCAN+U single point, 2 runs (24 atoms, 36 k-points, spin-polarised): 86 to 95 s each on 4 vCPUs (Intel Xeon).", "UppASD, classical Heisenberg Monte Carlo temperature scan with the model's ground state (2 spins and 8 couplings per cell, supercells of some thousands of spins): 34 s on 16 vCPUs (AMD EPYC).", "Together these used 46 vCPU-minutes."]}}